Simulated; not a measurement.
{"material": "amorphous SiO₂/largely crystalline HfO₂ with an oxide layer of 50% Ca and 50% Dy", "family": "dipole layers between amorphous silica and largely crystalline hafnia", "design": {"dopant": "Ca", "codopant": "Dy", "share": 50}, "added_cations_1e14_per_cm2": {"Ca": 3.63, "Dy": 3.63}, "method": "Learned potentials made this structure. NEP89 quenched the two films, and PET-MAD relaxed them, and then, with every mass set to 25 u, melted the middle of the stack at 5000 K, held it at 3200 K for 4.5 ps, cooled it to 1400 K in 9 ps and then to 100 K, and relaxed it. r²SCAN in our DFT code at 500 eV (PAW, Γ point, dipole correction) then relaxed it for up to 12 steps, towards 0.12 eV/Å. Atoms tagged 0 stayed where the potentials put them, and those tagged 2 moved as one body. The undoped stacks' and crystalline oxides' values were calculated beforehand in our DFT code, with the same PAW files. A threshold shift is the vacuum step of a blank, which is the same stack with a layer of HfO₂, less this stack's. The learned potential is poor for open 4f shells, so it melted Y in place of Dy, and only the DFT relaxation tells the two apart. There Dy is trivalent, with its 4f electrons held in the core, so their levels are left out of the gap.", "check_against_measurements": "This method missed its check: for six elements, differences between mean shifts were 0.32 V off, where 0.25 was allowed and predicting no change gives 0.44. That supports a large change's direction, and not its size. The other quantities are unchecked. No measured shift was compared for Ca. Measured with Dy alone, in other stacks: about −0.25 V from a 1 nm cap, of which an unknown share reached the interface (Van Elshocht et al., Journal of Vacuum Science and Technology B 27, 209, 2009).", "limits": "There is no silicon channel, gate metal or fixed charge, and the layer was put at the interface by hand. The potentials have no explicit long-range electrostatics. PET-MAD's energies favour large dipoles more than r²SCAN's do, so it probably exaggerates differences between layers. The slab's free faces can set its gap. The melt's height is fixed by an assumed volume for each oxide, which the added thickness mostly repeats.", "note": "This is one small glass. Its step scatters from glass to glass by 0.6 to 1.2 V, depending on the layer, so only the mean of many is a prediction. A state's shares are as our DFT code divides it among the atoms, and another division would give other shares.", "caution": "Some of these results are doubtful; see the notes after them.", "zero_of_the_shifts": "The blank only adds HfO₂ to HfO₂, which should shift nothing, yet its vacuum step lies 0.26 ± 0.05 V from that of the stack with no layer, for an unknown cause. So the zero of these shifts is unsure by about that much, and those from the blank were mostly more negative than the measured ones.", "threshold_shift_of_all_cells_V": {"mean": -0.68, "standard_error": 0.082, "cells": 128, "mean_from_the_stack_with_no_layer": -0.415}, "r2SCAN": {"vacuum_step_hafnia_less_silica_eV": -0.681, "slab_gap_eV": 4.406, "highest_filled_state_shares": {"O": 0.95, "Si": 0.0, "Hf": 0.05, "Dy": 0.0, "Ca": 0.0}, "lowest_empty_state_shares": {"O": 0.62, "Si": 0.06, "Hf": 0.07, "Dy": 0.17, "Ca": 0.08}, "threshold_shift_V": -0.907, "largest_force_left_eV_per_angstrom": 0.265, "dopants": {"Ca": {"effective_coordination_number": 4.67, "oxygen_bond_angstrom": 2.311, "share_of_its_oxygens_on_Si": 0.75, "share_of_its_oxygens_on_Hf": 0.3}, "Dy": {"effective_coordination_number": 4.27, "oxygen_bond_angstrom": 2.208, "share_of_its_oxygens_on_Si": 0.69, "share_of_its_oxygens_on_Hf": 0.31}}, "Si_O_Si_bridges": 41, "oxygens_on_one_Si": 14, "O_O_bonds": 0}, "structure_from_the_learned_potentials": {"cell_angstrom": [10.5, 10.5, 29.0], "elements": "O Si O O Si O O O O O O O Si Si O O Si Si O O Si O O O O O O Si Si O Si Si O Si Si Si O Si O O O Si Si O O O O O Si Si O O Si Si O O O O O O Si O O O O Si O O O O Si O O O O Hf O O Hf O O O O O O O Hf O O O O O O Hf O O O O Hf O O O Hf Hf O O Hf Hf O O O O O O O O Hf O Hf O Hf Hf O Hf O Hf O Hf O Hf Hf O Hf O O Hf O Hf Hf O O Hf O Hf O Dy Ca O Ca O O O Dy O O O Dy Dy O Ca O Ca", "tags": "111010100010011100000100100111111011000101011111000100100001010010110010122222112211112221212122112212111122211111121222122221212111212122211211111111111111111111", "positions_angstrom": [[2.006, 3.379, 10.027], [1.692, 8.218, 12.188], [10.414, 1.673, 10.706], [10.174, 3.996, 5.282], [4.176, 0.892, 10.311], [6.128, 1.006, 5.76], [5.771, 1.328, 10.386], [4.032, 7.667, 8.383], [0.287, 7.834, 7.598], [8.171, 8.088, 7.947], [3.321, 1.216, 11.606], [9.475, 1.37, 5.673], [5.433, 10.312, 6.654], [3.511, 3.421, 9.393], [9.836, 8.479, 9.908], [8.608, 10.257, 11.465], [9.619, 8.668, 8.347], [2.504, 10.096, 6.915], [2.319, 4.42, 5.66], [2.261, 8.677, 6.113], [0.765, 8.012, 6.053], [6.999, 7.012, 10.063], [1.303, 0.606, 6.542], [10.314, 9.224, 5.442], [7.978, 5.206, 11.878], [5.412, 8.695, 6.336], [7.575, 3.194, 5.584], [5.012, 3.574, 14.8], [5.931, 0.824, 14.882], [6.974, 6.901, 14.926], [7.443, 6.674, 11.582], [8.845, 1.328, 11.042], [10.106, 4.188, 9.926], [4.936, 7.294, 7.079], [5.736, 6.385, 14.034], [0.606, 3.172, 10.76], [6.409, 2.52, 7.886], [6.594, 1.3, 8.947], [6.242, 6.45, 7.526], [4.638, 3.923, 10.389], [8.523, 5.543, 8.506], [9.483, 8.925, 11.408], [10.264, 0.127, 6.327], [8.07, 1.469, 9.6], [0.594, 3.613, 12.308], [2.676, 9.15, 13.088], [6.095, 6.976, 12.478], [5.095, 0.587, 16.211], [9.132, 2.937, 5.99], [0.816, 5.0, 5.914], [6.099, 10.469, 8.137], [2.443, 8.044, 10.657], [6.217, 2.586, 6.261], [9.75, 4.507, 8.379], [1.162, 6.797, 12.712], [9.269, 3.171, 7.594], [0.504, 5.069, 7.512], [4.152, 6.164, 6.202], [0.719, 6.55, 5.35], [4.33, 9.715, 10.25], [3.755, 4.588, 6.433], [6.263, 2.478, 14.701], [2.544, 9.824, 8.508], [3.454, 4.271, 7.997], [0.38, 9.211, 12.119], [7.463, 6.754, 8.519], [3.7, 1.779, 9.039], [8.294, 2.185, 12.298], [3.888, 0.28, 6.513], [4.923, 3.544, 5.934], [3.292, 8.712, 9.428], [9.679, 10.195, 7.789], [9.18, 0.703, 19.955], [2.793, 2.432, 21.698], [0.067, 2.424, 21.893], [4.197, 7.673, 22.188], [2.825, 0.675, 23.649], [8.077, 0.675, 23.65], [5.23, 4.103, 18.295], [6.561, 5.988, 17.889], [0.061, 5.92, 21.897], [8.071, 4.174, 23.664], [1.459, 4.196, 19.938], [6.65, 0.618, 19.687], [9.18, 2.559, 18.054], [3.985, 4.235, 19.964], [9.444, 4.17, 22.189], [2.821, 4.172, 23.659], [0.386, 0.669, 23.708], [5.646, 4.74, 13.772], [2.785, 5.918, 21.701], [3.973, 6.08, 18.028], [8.034, 5.918, 21.703], [5.28, 7.694, 18.51], [8.044, 2.434, 21.703], [0.068, 9.418, 21.889], [1.159, 9.374, 17.863], [9.21, 4.328, 14.758], [1.535, 2.423, 23.281], [8.074, 7.671, 23.654], [9.174, 9.513, 18.02], [5.633, 7.678, 23.718], [2.582, 5.943, 19.566], [10.461, 0.765, 17.991], [1.408, 0.67, 19.614], [9.212, 4.138, 20.111], [4.197, 4.174, 22.188], [6.786, 2.426, 23.285], [5.314, 9.423, 21.897], [6.688, 4.191, 19.768], [1.202, 2.538, 17.96], [9.209, 5.683, 18.154], [9.22, 7.673, 19.897], [3.963, 7.622, 20.086], [6.681, 7.654, 19.93], [0.383, 7.672, 23.713], [5.17, 0.69, 18.253], [5.637, 0.674, 23.711], [9.449, 7.669, 22.185], [5.63, 4.174, 23.717], [7.856, 9.447, 19.562], [4.203, 0.676, 22.185], [2.822, 7.671, 23.656], [6.781, 5.923, 23.289], [5.318, 2.427, 21.896], [0.054, 4.124, 18.537], [5.31, 5.926, 21.902], [2.5, 9.432, 19.513], [2.792, 9.422, 21.7], [7.814, 5.896, 19.625], [10.455, 7.73, 18.159], [3.68, 2.869, 14.276], [1.534, 9.419, 23.281], [1.444, 7.631, 19.685], [8.044, 9.422, 21.701], [2.558, 2.375, 19.567], [0.38, 4.17, 23.715], [9.454, 0.67, 22.183], [6.784, 9.423, 23.283], [3.917, 0.671, 20.014], [10.087, 0.95, 15.973], [1.53, 5.918, 23.285], [3.956, 2.411, 18.13], [7.814, 2.39, 19.543], [6.559, 9.217, 17.872], [8.284, 5.74, 16.183], [8.122, 9.114, 16.076], [4.824, 4.343, 16.198], [3.03, 5.922, 16.031], [9.61, 7.431, 16.288], [1.265, 5.795, 17.82], [4.016, 9.346, 18.166], [8.826, 2.083, 14.642], [8.665, 7.671, 12.087], [6.437, 2.452, 17.967], [7.448, 0.292, 14.809], [10.025, 5.314, 12.901], [2.942, 0.935, 13.589], [5.019, 0.268, 13.654], [4.758, 8.831, 12.577], [4.335, 7.002, 14.452], [6.313, 3.48, 11.714]]}, "structure_after_r2SCAN": {"cell_angstrom": [10.5, 10.5, 29.0], "elements": "O Si O O Si O O O O O O O Si Si O O Si Si O O Si O O O O O O Si Si O Si Si O Si Si Si O Si O O O Si Si O O O O O Si Si O O Si Si O O O O O O Si O O O O Si O O O O Si O O O O Hf O O Hf O O O O O O O Hf O O O O O O Hf O O O O Hf O O O Hf Hf O O Hf Hf O O O O O O O O Hf O Hf O Hf Hf O Hf O Hf O Hf O Hf Hf O Hf O O Hf O Hf Hf O O Hf O Hf O Dy Ca O Ca O O O Dy O O O Dy Dy O Ca O Ca", "tags": "111010100010011100000100100111111011000101011111000100100001010010110010122222112211112221212122112212111122211111121222122221212111212122211211111111111111111111", "positions_angstrom": [[2.067, 3.411, 9.965], [1.738, 8.208, 12.239], [10.509, 1.619, 10.494], [10.174, 3.996, 5.282], [4.189, 0.902, 10.354], [6.128, 1.006, 5.76], [5.799, 1.336, 10.393], [4.032, 7.667, 8.383], [0.287, 7.834, 7.598], [8.171, 8.088, 7.947], [3.256, 1.11, 11.613], [9.475, 1.37, 5.673], [5.433, 10.312, 6.654], [3.58, 3.417, 9.377], [9.884, 8.442, 9.896], [8.694, 10.283, 11.38], [9.619, 8.668, 8.347], [2.504, 10.096, 6.915], [2.319, 4.42, 5.66], [2.261, 8.677, 6.113], [0.765, 8.012, 6.053], [7.015, 7.088, 10.017], [1.303, 0.606, 6.542], [10.314, 9.224, 5.442], [8.028, 5.271, 11.768], [5.412, 8.695, 6.336], [7.575, 3.194, 5.584], [5.0, 3.575, 14.285], [6.088, 0.875, 14.319], [6.841, 6.924, 14.673], [7.478, 6.735, 11.513], [8.952, 1.33, 10.911], [10.147, 4.181, 9.928], [4.936, 7.294, 7.079], [5.64, 6.397, 13.738], [0.694, 3.098, 10.679], [6.409, 2.52, 7.886], [6.594, 1.3, 8.947], [6.242, 6.45, 7.526], [4.72, 3.926, 10.342], [8.523, 5.543, 8.506], [9.533, 8.935, 11.38], [10.264, 0.127, 6.327], [8.093, 1.471, 9.527], [0.694, 3.477, 12.234], [2.691, 9.134, 13.152], [6.088, 7.066, 12.279], [5.001, 0.681, 15.5], [9.132, 2.937, 5.99], [0.816, 5.0, 5.914], [6.099, 10.469, 8.137], [2.542, 8.085, 10.709], [6.217, 2.586, 6.261], [9.75, 4.507, 8.379], [1.28, 6.74, 12.706], [9.269, 3.171, 7.594], [0.504, 5.069, 7.512], [4.152, 6.164, 6.202], [0.719, 6.55, 5.35], [4.393, 9.739, 10.152], [3.755, 4.588, 6.433], [6.233, 2.514, 14.0], [2.544, 9.824, 8.508], [3.454, 4.271, 7.997], [0.41, 9.156, 12.131], [7.463, 6.754, 8.519], [3.744, 1.776, 9.053], [8.489, 2.244, 12.143], [3.888, 0.28, 6.513], [4.923, 3.544, 5.934], [3.317, 8.732, 9.414], [9.679, 10.195, 7.789], [9.344, 0.625, 19.181], [2.946, 2.324, 20.97], [0.22, 2.316, 21.165], [4.35, 7.565, 21.46], [2.978, 0.567, 22.921], [8.23, 0.567, 22.921], [5.358, 3.989, 17.68], [6.6, 5.849, 17.304], [0.214, 5.812, 21.169], [8.224, 4.066, 22.936], [1.574, 4.1, 19.178], [6.795, 0.535, 18.99], [9.246, 2.468, 17.11], [4.101, 4.155, 19.287], [9.597, 4.062, 21.46], [2.974, 4.064, 22.931], [0.54, 0.561, 22.98], [5.594, 4.796, 13.315], [2.938, 5.81, 20.973], [3.994, 6.027, 17.319], [8.188, 5.81, 20.975], [5.347, 7.599, 17.764], [8.197, 2.326, 20.975], [0.221, 9.31, 21.161], [1.268, 9.241, 17.163], [9.432, 4.29, 14.426], [1.688, 2.315, 22.552], [8.227, 7.563, 22.926], [9.259, 9.409, 17.248], [5.786, 7.57, 22.99], [2.673, 5.842, 18.857], [10.676, 0.573, 17.296], [1.565, 0.535, 18.905], [9.378, 3.934, 19.355], [4.35, 4.066, 21.46], [6.939, 2.318, 22.557], [5.467, 9.315, 21.168], [6.851, 4.052, 19.108], [1.308, 2.408, 17.289], [9.284, 5.612, 17.526], [9.33, 7.602, 19.186], [4.08, 7.55, 19.358], [6.786, 7.595, 19.182], [0.536, 7.564, 22.985], [5.284, 0.582, 17.584], [5.79, 0.566, 22.983], [9.602, 7.561, 21.457], [5.783, 4.066, 22.989], [7.967, 9.36, 18.826], [4.356, 0.568, 21.456], [2.975, 7.563, 22.928], [6.934, 5.815, 22.56], [5.471, 2.319, 21.167], [0.157, 4.011, 17.771], [5.464, 5.818, 21.174], [2.635, 9.29, 18.807], [2.945, 9.314, 20.972], [7.884, 5.818, 18.959], [10.524, 7.61, 17.444], [3.574, 2.953, 13.963], [1.687, 9.311, 22.552], [1.538, 7.511, 18.966], [8.197, 9.314, 20.973], [2.664, 2.28, 18.868], [0.533, 4.062, 22.986], [9.607, 0.562, 21.455], [6.937, 9.315, 22.554], [4.065, 0.546, 19.296], [10.673, 0.82, 15.266], [1.683, 5.81, 22.556], [4.06, 2.32, 17.463], [7.989, 2.283, 18.773], [6.614, 9.18, 17.16], [8.267, 5.626, 15.638], [8.098, 8.925, 15.352], [4.986, 4.331, 15.686], [2.908, 5.693, 15.361], [9.62, 7.284, 15.609], [1.303, 5.69, 17.084], [4.092, 9.258, 17.412], [9.18, 2.079, 14.438], [8.661, 7.738, 12.073], [6.543, 2.346, 17.267], [7.613, 0.46, 14.571], [10.142, 5.245, 12.603], [3.133, 0.807, 13.712], [5.285, 0.175, 13.112], [4.654, 8.762, 12.263], [4.222, 6.977, 14.098], [6.5, 3.446, 11.545]]}, "notes_on_the_results": {"known_limit": "Where our DFT code holds a lanthanide's 4f shell in the core, it uses pslibrary's PAW files with an added f projector. That projector was set by agreement with VASP, so a repeat in VASP isn't wholly independent. "}, "run_times": ["melt and quench of 2 cells with the learned potential PET-MAD, 64 runs (162 atoms): 2,986 to 5,353 s each on 4 vCPUs (AMD EPYC, Intel Xeon).", "r²SCAN relaxation in our DFT code, 128 runs (162 atoms): 137 to 1,012 s each on 16 vCPUs (AMD EPYC, Intel Xeon).", "HSE06 single point in our DFT code, 4 runs (162 atoms): 480 to 729 s each on 16 vCPUs (AMD EPYC)."]}